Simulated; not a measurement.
{"formula": "TeO2", "space_group": "P4_12_12", "property": "the electronic and static permittivities, Born charges and optical vibrations at Γ", "method": {"name": "the dielectric response, starting from the crystal as relaxed in revPBE", "program": "our DFT code", "run_in": "revPBE", "as_run": ["Our DFT code calculated the response to a field and the vibrations at Γ by perturbation theory in revPBE, for the relaxed crystal."], "by_quantity": ["birefringence: revPBE, of the electrons alone, at long wavelengths; in size", "refractive index: revPBE, of the electrons alone, at long wavelengths"], "in_general": "Perturbation theory gives the electronic permittivity and, except in most magnets, the Born charges. Where it can't take the ground state's functional, another stands in. Harmonic vibrations give the ions' part. Against measurements, r²SCAN's electronic permittivity was typically 5% off (HSE06's 2%), at worst 31% high or 66% low, and the top frequency 3%. Across 120 crystals, r²SCAN's static permittivity was typically 4% off below 20, and 21% above. Our DFT code gives the electrons' response and force constants. A repeat uses VASP. Our own scripts take slopes where runs give only forces or Berry phases, impose symmetry and sum rules, find the modes, and apply Gonze and Lee's formulas."}, "notes": ["Our DFT code calculated the response to a field and the vibrations at Γ by perturbation theory in revPBE, for the relaxed crystal."], "values": {"electronic_permittivity": 5.02, "static_permittivity": 23.6, "refractive_index": 2.241, "birefringence": 0.129, "lowest_optical_vibration_at_Γ_in_cm⁻¹": 48, "highest_vibration_at_Γ_without_the_longitudinal_shift_in_cm⁻¹": 734, "highest_vibration_at_Γ_with_the_longitudinal_shift_in_cm⁻¹": 744}, "structure": {"cell": {"a": 5.144, "c": 7.86}, "sites": [["Te", "4a", 0.049, 0.049, 0], ["O", "8b", 0.1495, 0.2651, 0.1847]], "relaxed_in": "revPBE", "starting_structure": "a measured one from the Crystallography Open Database"}, "notes_on_the_results": {"notes": ["Electronic permittivity ε∞, with the ions held: 4.83 in the plane of a and b and 5.41 along c, with a mean of 5.02. Well below the gap and above the vibrations, the mean gives a refractive index of 2.241, and the birefringence is 0.129, with the higher index for a field along c.", "Born charges in e, as means over directions: Te +4.56 (principal values +2.63, +4.42 and +6.64), O −2.28 (principal values −4.48, −1.44 and −0.93).", "Static permittivity, with the ions free and the cell held: 18.7 in the plane of a and b and 33.3 along c, with a mean of 23.6. Of the 18.6 that the ions add to the mean, 6.71 comes from the vibration at 64 cm⁻¹ (kinetic energy 82% Te and 18% O), 4.17 from that at 155 cm⁻¹ (51% Te and 49% O) and 1.62 from that at 182 cm⁻¹ (69% Te and 31% O). The polar vibrations' mean frequency, weighted by what each adds and taken over inverse squares, is 97 cm⁻¹.", "Optical vibrations at Γ, without the longitudinal shift, run from 48 to 734 cm⁻¹, and number 33. The lowest one's kinetic energy is 62% Te and 38% O, and the highest one's 94% O. With the field that a long polar wave brings, the highest frequency in any direction is 744 cm⁻¹."]}, "run_times": {"this_calculation": ["Our DFT code, revPBE DFPT Γ-point phonons, permittivity and Born charges with their ground state (12 atoms, 72 k-points, 96-point k-mesh for the field's response in a reduced basis): 52 s on 16 vCPUs (AMD EPYC)."]}}